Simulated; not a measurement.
{"formula": "Tl2Ag2NpSe4", "space_group": "C2/m", "property": "orbital make-up of the electronic states", "method": {"name": "r²SCAN+rVV10, with Löwdin's projections of the states", "program": "our DFT code", "known_error": "In our tests on 61 crystals, our DFT code and VASP agreed within 0.05 eV on a centre and 1 point on a share nine times in ten, but another choice of orbitals often changes a share by 10 to 60% of itself, and typically moves a centre by 0.1 eV, or by 0.3 for an early metal's d and 0.7 for a metal's p."}, "notes": ["Our DFT code projects the states on free atoms' orbitals, made orthogonal by Löwdin's method, and our own script averages over energy, so counts and shares are approximate.", "A shell's centre is the mean energy of the middle 80% of its filled states, over all its element's atoms, and its marks are the means around their 10% and 90% points. Its count includes its share of the bonds, so a formally empty shell has one too.", "Energies are from the valence-band top, and states are counted down to −12 eV, or −17 for Tl 6s, Tl 6p, Np 6d and Se 4p. A shell may have gaps between its marks, so its centre is a mean and needn't be a level. Weight in a distant band can pull a mark far out, and the centre too.", "In reality the 5f states of Np are much changed by spin–orbit coupling and by correlation, which are left out, so their figures are only a rough guide.", "The shares of the highest filled and the lowest empty state are means over any states that are degenerate with them. Those within 0.3 eV can differ, since a flatter band nearby can outweigh that state.", "The rest of the states lies in shells that aren't named, such as most elements' outer s, or in no orbital, as between the atoms. Most metals' empty p shells aren't projected on, so their neighbours' counts and shares take in part of that weight.", "The d shell of Np is wide enough to take in part of the neighbours' states, so its weight in the filled states can be too high.", "These states are calculated without spin–orbit coupling, which would split Se 4p and Tl 6p.", "The remaining notes are on the crystal's structure and ground state.", "A partly filled 5f shell has several states in r²SCAN, and a calculation can end in one that is up to 0.1 eV per atom above the lowest, with another gap and another ranking of the magnetic orders.", "The ground state's moments on neptunium are the spins alone, without the orbital moments that spin–orbit coupling brings. The real moments on neptunium, and their order, may be quite different, or they may vanish.", "r²SCAN puts the filled 5f levels of neptunium too high and the empty ones too low, so the real gap may be much wider than r²SCAN's.", "With spin–orbit coupling a gap in r²SCAN+rVV10 is usually too narrow, so it needn't be nearer the real one than the gap without.", "r²SCAN+rVV10 can choose the wrong magnetic order, or give one to a crystal that really has none."], "caution": "The crystal's structure or ground state is in some doubt; see the notes after the results.", "structure": {"cell": {"a": 15.279, "b": 4.206, "c": 7.862, "beta": 111.26}, "sites": [["Tl", "4i", 0.1358, 0, 0.5747], ["Ag", "4i", 0.3177, 0, 0.0173], ["Np", "2a", 0, 0, 0], ["Se", "4i", 0.1964, 0, 0.2058], ["Se", "4i", 0.4925, 0, 0.2425]], "relaxed_in": "r²SCAN+rVV10", "starting_structure": "a calculated one from the Alexandria database"}, "values": {"filled_shells": {"Tl 6s": {"electrons_per_atom": 1.9, "centre_eV": -4.62, "lower_mark_eV": -6.0, "upper_mark_eV": -1.3}, "Tl 6p": {"electrons_per_atom": 1.0, "centre_eV": null, "lower_mark_eV": null, "upper_mark_eV": -1.0}, "Ag 4d": {"electrons_per_atom": 9.8, "centre_eV": -3.9, "lower_mark_eV": -4.8, "upper_mark_eV": -2.0}, "Np 6d": {"electrons_per_atom": 2.3, "centre_eV": null, "lower_mark_eV": null, "upper_mark_eV": -1.3}, "Np 5f": {"electrons_per_atom": 4.0, "centre_eV": -0.97, "lower_mark_eV": -1.9, "upper_mark_eV": -0.5}, "Se 4p": {"electrons_per_atom": 4.5, "centre_eV": -2.33, "lower_mark_eV": -4.9, "upper_mark_eV": -0.6}}, "shares_within_0.3_eV_of_the_valence_band_top_percent": {"Se 4p": 64, "Ag 4d": 18, "Np 5f": 12, "Np 6d": 3, "Tl 6p": 2, "Tl 6s": 1, "the rest": 2}, "shares_within_0.3_eV_of_the_conduction_band_bottom_percent": {"Np 5f": 77, "Se 4p": 13, "Tl 6p": 3, "Np 6d": 2, "Ag 4d": 1, "Tl 6s": 1, "the rest": 2}, "shares_of_the_highest_filled_state_percent": {"Se 4p": 66, "Ag 4d": 17, "Np 5f": 16, "the rest": 1}, "shares_of_the_lowest_empty_state_percent": {"Np 5f": 82, "Se 4p": 6, "Tl 6p": 5, "Np 6d": 4, "Ag 4d": 1, "the rest": 3}}, "ground_state": {"method": "r²SCAN+rVV10", "program": "our DFT code", "energy_above_hull_meV_per_atom": 0, "magnetic_order": "antiferromagnetic"}, "notes_on_the_results": {"notes": ["Part of Tl 6p lies far down, among the s bands, which pull its lower mark down to −12.6 eV, and can pull its centre too, which comes out at −4.12 eV, so neither is given as a value.", "Part of Np 6d lies far down, among the s bands, which pull its lower mark down to −12.6 eV, and can pull its centre too, which comes out at −3.95 eV, so neither is given as a value.", "The remaining notes are on the crystal's structure and ground state.", "The ground state's band edges weren't searched for again with spin–orbit coupling, so its gap with that may be too wide."]}, "run_times": {"this_property": ["Our DFT code, r²SCAN+rVV10 single point with density of states (18 atoms, 4×4×4 k-mesh, 8×8×8 k-mesh for the density of states, spin-polarised): 8.1 min on 16 vCPUs (Intel Xeon)."]}}